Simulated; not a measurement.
{"series": "Nb in place of the oxide's cation at the interface, for amorphous Al₂O₃ between electrodes, by the electrode", "what_changes": "the electrode", "about": "These values are gathered from the members' own records, and the series may have further members that aren't given here. A pair of members is compared in the methods that have both. The methods disagree on it if two put it in opposite orders, each by more than any stated margin, and it's otherwise too close to tell if one is within that margin. Signs are counted likewise. A percentage is null where the mean size is within the margin. Agreement between methods doesn't show that they're right.", "quantities": [{"quantity": "the formation energy at the electrode's Fermi level, with atoms from their elements, in eV", "methods_and_checks": ["Plane-wave PAW DFT, with waves that fade out about a cutoff of 510 eV and end at 561, a shifted 2×2×1 k-mesh and 0.2 eV of Gaussian smearing, extrapolated to none. The meta-GGA r²SCAN relaxed all the atoms, and so did the screened hybrid HSE06 for a defect that was put over 3.5 Å into the oxide. The other values, with the meta-GGA LAK's and the GGA PBEsol's, are single points on r²SCAN's structures. Each functional's last run had a search for lower electronic states, and a free spin unless a note says otherwise. A hybrid gives the oxide the widest gap of these, and is the least suited to the metal. Against 10 measured barriers for electrons, in stacks with stoichiometric interfaces, HSE06 was 1.34 eV off on average (42% of their size), mostly too low. That failed our check, as it did no better between like cases than predicting no change. Against 8 measured barriers for electrons, in stacks with oxidised interfaces, HSE06 was 0.80 eV off on average (25% of their size), mostly too low. That failed our check, as it did no better between like cases than predicting no change. A defect's shift of the barrier had the measured sign in 9 of 9 cases in HSE06, as a median over sites, though 7 of those medians were under 0.1 eV. No formation energy or size of a shift was checked. The members also differ in their sites' own bonding. Each stack has its own density, of 6 to 11 × 10¹³ defects per cm², and no energy is corrected to a lone defect."], "members": [{"member": "Mo(110) with 6.2 more O per nm², 2.1 Å from the electrode's outer plane at interface 1, where Al113 had five O", "HSE06": 1.41, "LAK": 1.55, "r²SCAN": 1.5, "PBEsol": 1.24}, {"member": "Mo(110), 2.4 Å from the electrode's outer plane at interface 1, where Al180 had four O", "note": "In r²SCAN O84 has left its site, 1.4 Å from the electrode's outer plane at interface 1, for a place 2.0 Å away and 2.2 Å from the electrode's outer plane at interface 1. So the values are of the defect together with that rearrangement. In r²SCAN the bonding also changed over 5 Å from the defect (O99–Al159, O98–Al203, Al135–O198 and O161–Al215), which is particular to this model, and the bands' shifts include that dipole. Atoms there moved by up to 1.1 Å, so in another cell the energy could differ by half an eV or more. So the bands' shifts may include about that much of the stack's own rearrangement. ", "HSE06": 0.84, "LAK": 0.83, "r²SCAN": 0.86, "PBEsol": 0.79}, {"member": "Ru(0001), 2.1 Å from the electrode's outer plane at interface 1, where Al153 had three O and two Ru", "note": "With a free spin HSE06 makes a false magnet of this electrode (0.30 μB on its average atom), so its values here have no spin. ", "HSE06": 1.52, "LAK": 1.4, "r²SCAN": 1.52, "PBEsol": 1.51}, {"member": "TiN(001) with 5.2 more O per nm², 2.2 Å from the electrode's outer plane at interface 1, where Al175 had five O and one N"}]}, {"quantity": "the shift of the electron barrier at the nearer interface, scaled in proportion to 10¹⁴ defects per cm², in eV", "methods_and_checks": ["Plane-wave PAW DFT, with waves that fade out about a cutoff of 510 eV and end at 561, a shifted 2×2×1 k-mesh and 0.2 eV of Gaussian smearing, extrapolated to none. The meta-GGA r²SCAN relaxed all the atoms, and so did the screened hybrid HSE06 for a defect that was put over 3.5 Å into the oxide. The other values, with the meta-GGA LAK's and the GGA PBEsol's, are single points on r²SCAN's structures. Each functional's last run had a search for lower electronic states, and a free spin unless a note says otherwise. A hybrid gives the oxide the widest gap of these, and is the least suited to the metal. Against 10 measured barriers for electrons, in stacks with stoichiometric interfaces, HSE06 was 1.34 eV off on average (42% of their size), mostly too low. That failed our check, as it did no better between like cases than predicting no change. Against 8 measured barriers for electrons, in stacks with oxidised interfaces, HSE06 was 0.80 eV off on average (25% of their size), mostly too low. That failed our check, as it did no better between like cases than predicting no change. A defect's shift of the barrier had the measured sign in 9 of 9 cases in HSE06, as a median over sites, though 7 of those medians were under 0.1 eV. No formation energy or size of a shift was checked. The members also differ in their sites' own bonding. Each stack has its own density, of 6 to 11 × 10¹³ defects per cm², and no energy is corrected to a lone defect."], "members": [{"member": "Mo(110) with 6.2 more O per nm², 2.1 Å from the electrode's outer plane at interface 1, where Al113 had five O", "HSE06": 0.09, "LAK": 0.1, "r²SCAN": 0.09, "PBEsol": 0.08}, {"member": "Mo(110), 2.4 Å from the electrode's outer plane at interface 1, where Al180 had four O", "note": "In r²SCAN O84 has left its site, 1.4 Å from the electrode's outer plane at interface 1, for a place 2.0 Å away and 2.2 Å from the electrode's outer plane at interface 1. So the values are of the defect together with that rearrangement. In r²SCAN the bonding also changed over 5 Å from the defect (O99–Al159, O98–Al203, Al135–O198 and O161–Al215), which is particular to this model, and the bands' shifts include that dipole. Atoms there moved by up to 1.1 Å, so in another cell the energy could differ by half an eV or more. So the bands' shifts may include about that much of the stack's own rearrangement. ", "HSE06": -0.09, "LAK": -0.07, "r²SCAN": -0.08, "PBEsol": -0.09}, {"member": "Ru(0001), 2.1 Å from the electrode's outer plane at interface 1, where Al153 had three O and two Ru", "note": "With a free spin HSE06 makes a false magnet of this electrode (0.30 μB on its average atom), so its values here have no spin. ", "HSE06": 0.0, "LAK": 0.02, "r²SCAN": 0.0, "PBEsol": -0.01}, {"member": "TiN(001) with 5.2 more O per nm², 2.2 Å from the electrode's outer plane at interface 1, where Al175 had five O and one N"}]}]}